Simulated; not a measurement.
{"material": "ZnO with In on 12.5% of the cation sites and compensating vacancies on 6.25% of the cation sites, stress-free", "series": ["ZnO with 6 X on cation sites and 3 cation vacancies, in a cell of 48 formula units, stress-free: the element X changes", "ZnO with 2n In on cation sites and n cation vacancies, in a cell of 48 formula units, stress-free: the number n changes"], "method": "Plane-wave PAW DFT in our DFT code, with static nuclei, in a neutral periodic cell of 48 formula units, Zn39In6O48. Structures were searched with the learned potential PET-MAD, which also proposed the steps, and relaxed on r²SCAN+rVV10's forces at the k-point (¼, ¼, ¼). Values in r²SCAN, PBEsol and LDA are each relaxed again in that functional, on its own lattice, and HSE06's are single points on the r²SCAN+rVV10 structures. Energies, gaps and charges are taken on four k-points that include Γ, after a search for lower electronic states, which also tries spin in the main method, and in the others if the gap is narrow. A gap is between the last filled and the first empty level there, a defect's included. The smooth cutoff is centred at 570 eV, or 510 eV in HSE06. The cell's size and c/a are free, and it keeps its hexagonal or cubic shape. The cations are in one fixed quasi-random arrangement. Coordinations are Hoppe's effective ones, with their weighted bond lengths. PET-MAD tried each compensating vacancy or guest anion on each site in turn, separately in each stress-free phase. The layered structure is the wurtzite's own cell, relaxed with each column's mean buckling held at zero, so it needn't be a minimum. Rock salt and zinc blende have a quasi-random arrangement of their own. Two cells' levels are lined up by the mean electrostatic potential at their O atoms. There is no vibrational, surface or interface energy.", "known_errors": ["The checks against measurements give mean differences, for r²SCAN+rVV10 unless another method is named. Our marks were set beforehand. A value's is in brackets, and changes between compositions or stresses have to be within 50% of their size, with 80% going the right way.", "The lattice constant a, against AlScN and GaScN films: 0.8% off on 13 values (mark 1%); the changes are 31% off; 9 of 9 go the right way. This met our marks.", "The ratio c/a, against AlScN, AlBN, GaScN and ZnMgO films: 0.9% off on 20 values (mark 1.5%); the changes are 33% off; 12 of 12 go the right way. This met our marks.", "The HSE06 gap, against AlScN, AlBN, AlYN and ZnMgO films: 12% off on 13 values (mark 10%); the changes are 39% off; 7 of 8 go the right way. This missed our marks.", "The dopant's share past which rock salt is lower than wurtzite, against where it first appears in films: 33% off on 4 values (mark 25%). This missed our marks. It's 49% against 35 to 40% in AlScN, 37% against 58% in ZnMgO, and 19% against 30% in AlCrN.", "Other dopants weren't checked, nor the effects of vacancies or strain.", "VASP's r²SCAN+rVV10 differs by 1% on 7 energies (of 339 meV per formula unit on average).", "In undoped crystals, on 33 energies (of 350 meV per formula unit on average), the differences from the RPA are 3% for r²SCAN+rVV10, 5% for r²SCAN, 9% for PBEsol, 6% for LDA and 4% for HSE06.", "A doped cell's stress-free phases are searched twice, the second time harder. So a lower form may remain.", "Another quasi-random arrangement of the dopants changed 36 energies between phases by 5% on average, and 27 meV per formula unit at most."], "energy_over_the_wurtzite_phase_meV_per_formula_unit": {"layered hexagonal (held flat)": {"r²SCAN+rVV10": 53.1, "r²SCAN": 61.7, "PBEsol": 64.8, "LDA": 65.2, "HSE06": 70.4, "methods_agree_on_the_sign": "yes"}, "rock salt": {"r²SCAN+rVV10": 42.0, "r²SCAN": 90.9, "PBEsol": 107.0, "LDA": 92.5, "HSE06": 145.3, "methods_agree_on_the_sign": "yes"}, "zinc blende": {"r²SCAN+rVV10": 24.1, "r²SCAN": 27.1, "PBEsol": 23.3, "LDA": 19.8, "HSE06": 38.4, "methods_agree_on_the_sign": "yes"}}, "lowest_of_these": {"r²SCAN+rVV10": "wurtzite", "r²SCAN": "wurtzite", "PBEsol": "wurtzite", "LDA": "wurtzite", "HSE06": "wurtzite"}, "changes": {"from": "ZnO, stress-free", "the layered hexagonal (held flat) phase's energy over the wurtzite phase's, in meV per formula unit": {"r²SCAN+rVV10": -54.5, "r²SCAN": -57.1, "PBEsol": -56.9, "LDA": -59.2, "HSE06": -60.8, "methods_agree_on_the_sign": "yes"}, "the rock salt phase's energy over the wurtzite phase's, in meV per formula unit": {"r²SCAN+rVV10": -109.7, "r²SCAN": -115.0, "PBEsol": -117.2, "LDA": -124.2, "HSE06": -118.1, "methods_agree_on_the_sign": "yes"}, "the zinc blende phase's energy over the wurtzite phase's, in meV per formula unit": {"r²SCAN+rVV10": 6.7, "r²SCAN": 9.1, "PBEsol": 9.3, "LDA": 6.6, "HSE06": 15.5, "methods_agree_on_the_sign": "yes"}, "the wurtzite phase's gap, in eV": {"r²SCAN+rVV10": -0.24, "r²SCAN": -0.26, "PBEsol": -0.24, "LDA": -0.26, "HSE06": -0.35, "methods_agree_on_the_sign": "yes"}, "the wurtzite phase's last filled and first empty levels, in eV": {"HSE06": [0.09, -0.26]}}, "phases": {"wurtzite": {"search": "PET-MAD relaxed 211 starts, of which 209 kept this phase, and r²SCAN+rVV10 refined 18.", "r²SCAN+rVV10": {"a_A": 3.285, "c_A": 5.128, "c_over_a": 1.561, "mean_u": 0.4033, "least_and_most_buckling_of_a_column_A": [-0.03, 0.6], "volume_per_cation_site_A3": 23.96, "by_element": {"Zn": {"coordination": 4.0, "bond_A": 1.969, "bader_charge_e": 1.29}, "In": {"coordination": 4.2, "bond_A": 2.075, "bader_charge_e": 1.86}, "O": {"coordination": 3.7, "bond_A": 1.98, "bader_charge_e": -1.28}}}, "r²SCAN": {"a_A": 3.295, "c_A": 5.154}, "PBEsol": {"a_A": 3.289, "c_A": 5.157}, "LDA": {"a_A": 3.247, "c_A": 5.096}, "gap_eV": {"r²SCAN+rVV10": 0.97, "r²SCAN": 1.0, "PBEsol": 0.48, "LDA": 0.55, "HSE06": 2.22}, "lowest_sites_found": [{"what": "cation vacancy", "bonded_sites": ["O", "O", "O", "O"], "nearest_dopant_A": 3.2, "nearest_vacancy_A": 3.2}, {"what": "cation vacancy", "bonded_sites": ["O", "O", "O", "O"], "nearest_dopant_A": 3.2, "nearest_vacancy_A": 3.3}, {"what": "cation vacancy", "bonded_sites": ["O", "O", "O", "O"], "nearest_dopant_A": 3.2, "nearest_vacancy_A": 3.2}]}, "layered hexagonal (held flat)": {"r²SCAN+rVV10": {"a_A": 3.44, "c_A": 4.515, "c_over_a": 1.312, "mean_u": 0.5, "least_and_most_buckling_of_a_column_A": [0.0, 0.0], "volume_per_cation_site_A3": 23.14, "by_element": {"Zn": {"coordination": 4.2, "bond_A": 2.013, "bader_charge_e": 1.31}, "In": {"coordination": 4.6, "bond_A": 2.091, "bader_charge_e": 1.89}, "O": {"coordination": 4.0, "bond_A": 2.024, "bader_charge_e": -1.3}}}, "r²SCAN": {"a_A": 3.449, "c_A": 4.541}, "PBEsol": {"a_A": 3.443, "c_A": 4.545}, "LDA": {"a_A": 3.403, "c_A": 4.482}, "gap_eV": {"r²SCAN+rVV10": 1.25, "r²SCAN": 1.3, "PBEsol": 0.77, "LDA": 0.85, "HSE06": 2.52}, "last_filled_and_first_empty_levels'_shifts_from_the_wurtzite_phase_eV": {"HSE06": [-0.22, 0.07]}}, "rock salt": {"search": "PET-MAD relaxed 211 starts, of which 211 kept this phase, and r²SCAN+rVV10 refined 10.", "r²SCAN+rVV10": {"a_A": 4.307, "volume_per_cation_site_A3": 19.98, "by_element": {"Zn": {"coordination": 5.6, "bond_A": 2.116, "bader_charge_e": 1.33}, "In": {"coordination": 5.9, "bond_A": 2.16, "bader_charge_e": 1.92}, "O": {"coordination": 5.4, "bond_A": 2.127, "bader_charge_e": -1.32}}}, "r²SCAN": {"a_A": 4.321}, "PBEsol": {"a_A": 4.319}, "LDA": {"a_A": 4.268}, "gap_eV": {"r²SCAN+rVV10": 1.33, "r²SCAN": 1.34, "PBEsol": 0.71, "LDA": 0.9, "HSE06": 2.5}, "last_filled_and_first_empty_levels'_shifts_from_the_wurtzite_phase_eV": {"HSE06": [-0.02, 0.25]}, "lowest_sites_found": [{"what": "cation vacancy", "bonded_sites": ["O", "O", "O", "O", "O", "O"], "nearest_dopant_A": 3.0, "nearest_vacancy_A": 3.0}, {"what": "cation vacancy", "bonded_sites": ["O", "O", "O", "O", "O", "O"], "nearest_dopant_A": 4.3, "nearest_vacancy_A": 3.0}, {"what": "cation vacancy", "bonded_sites": ["O", "O", "O", "O", "O", "O"], "nearest_dopant_A": 3.0, "nearest_vacancy_A": 3.0}]}, "zinc blende": {"search": "PET-MAD relaxed 211 starts, of which 211 kept this phase, and r²SCAN+rVV10 refined 8.", "r²SCAN+rVV10": {"a_A": 4.559, "volume_per_cation_site_A3": 23.7, "by_element": {"Zn": {"coordination": 3.9, "bond_A": 1.962, "bader_charge_e": 1.28}, "In": {"coordination": 4.4, "bond_A": 2.102, "bader_charge_e": 1.87}, "O": {"coordination": 3.7, "bond_A": 1.976, "bader_charge_e": -1.27}}}, "r²SCAN": {"a_A": 4.576}, "PBEsol": {"a_A": 4.571}, "LDA": {"a_A": 4.514}, "gap_eV": {"r²SCAN+rVV10": 0.8, "r²SCAN": 0.83, "PBEsol": 0.33, "LDA": 0.41, "HSE06": 1.96}, "last_filled_and_first_empty_levels'_shifts_from_the_wurtzite_phase_eV": {"HSE06": [0.07, -0.19]}, "lowest_sites_found": [{"what": "cation vacancy", "bonded_sites": ["O", "O", "O", "O"], "nearest_dopant_A": 3.2, "nearest_vacancy_A": 3.2}, {"what": "cation vacancy", "bonded_sites": ["O", "O", "O", "O"], "nearest_dopant_A": 3.2, "nearest_vacancy_A": 3.2}, {"what": "cation vacancy", "bonded_sites": ["O", "O", "O", "O"], "nearest_dopant_A": 3.2, "nearest_vacancy_A": 3.2}]}}, "r²SCAN+rVV10_structure_of_the_wurtzite_phase": {"cell_A": [[9.854, 0.0, 0.0], [0.0, 11.378, 0.0], [0.0, 0.0, 10.257]], "fractional_positions": {"Zn": "0.0011 0.9986 0.0061; 0.1649 0.2497 0.0036; 0.9999 0.1615 0.2598; 0.1507 0.4125 0.2396; 0.9956 0.9994 0.5062; 0.1649 0.2612 0.5064; 0.0010 0.1663 0.7549; 0.1615 0.4118 0.7676; 0.9976 0.5011 0.0013; 0.1712 0.7440 0.0134; 0.0031 0.6643 0.2524; 0.1638 0.9119 0.2445; 0.0055 0.4983 0.5070; 0.1596 0.7476 0.4916; 0.9949 0.6654 0.7542; 0.1607 0.9191 0.7638; 0.3313 0.0040 0.0126; 0.5017 0.2571 0.0118; 0.3329 0.1790 0.2450; 0.5111 0.2485 0.4867; 0.3325 0.1676 0.7614; 0.3426 0.4995 0.0239; 0.4893 0.7540 0.0014; 0.4972 0.9201 0.2464; 0.5098 0.7552 0.5028; 0.5036 0.9250 0.7606; 0.6676 0.9996 0.0052; 0.8347 0.2451 0.0007; 0.6643 0.1573 0.2500; 0.6757 0.9980 0.5044; 0.8367 0.2444 0.5090; 0.6699 0.1624 0.7582; 0.8403 0.4144 0.7519; 0.6632 0.4978 0.9724; 0.8376 0.7520 0.0016; 0.8369 0.9137 0.2549; 0.8323 0.7444 0.5029; 0.6730 0.6760 0.7603; 0.8359 0.9172 0.7548", "In": "0.3296 0.0050 0.4967; 0.5041 0.4146 0.7127; 0.3595 0.5069 0.4087; 0.3286 0.6663 0.7293; 0.8099 0.4123 0.2612; 0.6521 0.6662 0.2403", "O": "0.9977 0.9999 0.1979; 0.1585 0.2457 0.1959; 0.0071 0.1639 0.4523; 0.1686 0.4194 0.4370; 0.0004 0.0014 0.6983; 0.1674 0.2486 0.6993; 0.0020 0.1634 0.9467; 0.1682 0.4181 0.9593; 0.9865 0.4996 0.1951; 0.1540 0.7527 0.1975; 0.9975 0.6623 0.4465; 0.1588 0.9144 0.4432; 0.0039 0.4999 0.7001; 0.1518 0.7593 0.6922; 0.0011 0.6666 0.9455; 0.1695 0.9151 0.9533; 0.3280 0.0052 0.2085; 0.5049 0.2372 0.1974; 0.3317 0.1782 0.4433; 0.5082 0.4148 0.5000; 0.3302 0.9988 0.7002; 0.5017 0.2307 0.6900; 0.3328 0.1678 0.9514; 0.4903 0.4131 0.9319; 0.3200 0.4936 0.2109; 0.4878 0.7614 0.1896; 0.3368 0.6720 0.4978; 0.5058 0.9212 0.4446; 0.3162 0.4912 0.6969; 0.5091 0.7602 0.7003; 0.3317 0.6631 0.9380; 0.4961 0.9230 0.9500; 0.6706 0.9924 0.1970; 0.8332 0.2398 0.1958; 0.6744 0.1611 0.4446; 0.8528 0.4041 0.4535; 0.6699 0.9982 0.6966; 0.8336 0.2476 0.7011; 0.6659 0.1655 0.9489; 0.8390 0.4098 0.9492; 0.6603 0.4997 0.1691; 0.8364 0.7499 0.1947; 0.6660 0.6786 0.4395; 0.8369 0.9133 0.4478; 0.6775 0.5080 0.7473; 0.8354 0.7534 0.6957; 0.6639 0.6764 0.9557; 0.8347 0.9183 0.9467"}}, "run_times": ["one phase's search with PET-MAD, and its r²SCAN+rVV10 relaxations in our DFT code, 6 runs (93 atoms): 497 to 1,990 s each on 8 vCPUs (AMD EPYC, AMD EPYC 9755).", "one route's r²SCAN+rVV10 relaxations and elastic bands in our DFT code, with starts and steps from PET-MAD (93 atoms): 902 s on 8 vCPUs (AMD EPYC 9755).", "r²SCAN+rVV10 single points in our DFT code, with a search for lower electronic states and Bader charges (93 atoms): 827 s on 8 vCPUs (AMD EPYC 9755).", "the phases, bands and saddle relaxed again in r²SCAN, in our DFT code, with steps from PET-MAD (93 atoms): 540 s on 8 vCPUs (AMD EPYC 9755).", "r²SCAN single points in our DFT code, with a search for lower electronic states (93 atoms): 124 s on 8 vCPUs (AMD EPYC 9755).", "the phases, bands and saddle relaxed again in PBEsol, in our DFT code, with steps from PET-MAD (93 atoms): 606 s on 8 vCPUs (AMD EPYC 9755).", "PBEsol single points in our DFT code, with a search for lower electronic states (93 atoms): 363 s on 8 vCPUs (AMD EPYC 9755).", "the phases, bands and saddle relaxed again in LDA, in our DFT code, with steps from PET-MAD (93 atoms): 988 s on 8 vCPUs (AMD EPYC 9755).", "LDA single points in our DFT code, with a search for lower electronic states (93 atoms): 230 s on 8 vCPUs (AMD EPYC 9755).", "HSE06 single points in our DFT code, with a search for lower electronic states (93 atoms): 55 s on one H100."]}